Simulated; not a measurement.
{"formula": "AgIn0.9Al0.1Te2", "space_group": "I-42d", "property": "random alloy", "of": {"alloy": "AgIn1-xAlxTe2", "x": 0.1}, "method": {"name": "r²SCAN+rVV10 on a special quasirandom cell of 80 atoms, at 0 K and without the entropy of mixing; the gap is HSE06's without spin–orbit coupling, self-consistent on one k-point, plus what a dense mesh adds in the end members, and with degenerate band edges averaged", "program": "The DFT code, and icet 4.0 for the arrangement", "known_error": "In our tests on 14 alloys of tetrahedral semiconductors, the gap (with spin–orbit coupling, where that was calculated) was on average 0.2 eV narrower than the measured one (mostly at low temperature); and six alloys' interaction parameters lay on average 0.03 eV from those fitted to phase diagrams, usually above."}, "notes": ["The gap with spin–orbit coupling is HSE06's, less the 0.18 eV that the coupling takes from the end members' gaps in r²SCAN+rVV10, in proportion.", "In our tests two codes' mixing energies differed by up to 1.3 meV per atom, which here would be 0.06 eV in the interaction parameter.", "The cell holds only 2 Al atoms, so it is a rough stand-in for a random alloy, above all for the bowing.", "The distances are means over each shared site's 4 nearest atoms.", "The formation energy is relative to fcc Ag, fcc Al, fcc In and trigonal Te."], "values": {"band_gap_eV": 1.08, "band_gap_with_spin_orbit_eV": 0.9, "gap_type": "direct", "valence_top_at": "Γ", "conduction_bottom_at": "Γ", "bowing_at_this_x_eV": 0.23, "end_members_gaps_in_this_structure_eV": {"AgInTe2": 0.99, "AgAlTe2": 2.12}, "mixing_energy_meV_per_atom": 0.8, "interaction_parameter_eV_per_shared_site": 0.034, "formation_energy_eV_per_atom": -0.332, "density_g_per_cm3": 5.88, "volume_Å3_per_atom": 33.11, "volume_above_vegards_law_percent": 0.0, "mean_nearest_neighbour_distances_Å": {"In–Te": 2.8, "Al–Te": 2.64}}, "structure": {"cell": {"a": 6.464, "c": 12.68}, "sites": [["Ag", "4a", 0, 0, 0], [{"In": 0.9, "Al": 0.1}, "4b", 0, 0, 0.5], ["Te", "8d", 0.2482, 0.25, 0.125]], "relaxed_in": "r²SCAN+rVV10", "starting_structure": "one between the relaxed AgInTe2 and AgAlTe2, both begun in the structure of AgInTe2, which is a measured one from the Crystallography Open Database"}, "ground_state": {"method": "r²SCAN+rVV10", "program": "dft", "energy_above_hull_meV_per_atom": 1}, "notes_on_the_results": {"notes": ["The structure is the supercell's average, in AgInTe2's symmetry, and the atoms lie up to 0.17 Å from its sites. A learned potential took the relaxation's first steps, and DFT finished it."]}, "run_times": {"this_property": ["r²SCAN+rVV10 single point, 4 runs (8 atoms): from 6 s (32 k-points, spin-polarised) to 13 s (128 k-points) on 4 vCPUs, summing to 37 s.", "r²SCAN+rVV10 relaxation (8 atoms, 75 k-points, 4 steps): 10 s on 4 vCPUs (AMD EPYC 9R45).", "r²SCAN+rVV10 single point with band energies, 2 runs (8 atoms, 5×5×5 k-mesh): 11 s (bands at 3 k-points) and 65 s (bands at 61 k-points) on 4 vCPUs.", "r²SCAN+rVV10+SOC single point with band energies, 2 runs (8 atoms, 75 k-points): 10 s (bands at 9 k-points) and 49 s (with a search for the band edges over many further k-points) on 16 vCPUs.", "The learned potential PET-MAD, first guess at the structure, which DFT may not use (8 atoms): 14 s on 4 vCPUs (AMD EPYC).", "r²SCAN+rVV10 single point, 5 runs (8 atoms): from 10 s (36 k-points, spin-polarised) to 16 s (80 k-points) on 4 vCPUs (AMD EPYC), summing to 62 s.", "r²SCAN+rVV10 relaxation, 2 runs (8 atoms): 12 s (32 k-points, 4 steps) and 13 s (36 k-points, 5 steps) on 4 vCPUs (AMD EPYC).", "r²SCAN+rVV10 relaxation (80 atoms, 2×2×2 k-mesh, 5 steps): 2.1 min on 16 vCPUs (AMD EPYC).", "r²SCAN+rVV10 single point with band energies, 4 runs (8 atoms): from 7 s (10 k-points, bands at 4 k-points) to 17 s (36 k-points, bands at 49 k-points) on 4 vCPUs (AMD EPYC), summing to 40 s.", "r²SCAN+rVV10 single point with band energies (80 atoms, 1 k-point, bands at 1 k-point): 29 s on 16 vCPUs (AMD EPYC).", "The learned potential PET-MAD, relaxations of the shaken end members, with the choice of their supercell (80 atoms): 53 s on 4 vCPUs (AMD EPYC).", "HSE06 single point with band energies, 4 runs (8 atoms, bands at 4 k-points): from 21 s (10 k-points) to 31 s (75 k-points) on 16 vCPUs (AMD EPYC), summing to 1.8 min.", "icet and the learned potential PET-MAD, search for a special quasirandom structure, and its relaxation to start DFT from (80 atoms): 33 s on 4 vCPUs (AMD EPYC).", "r²SCAN+rVV10+SOC single point with band energies, 2 runs (8 atoms, 10 k-points, bands at 4 k-points): 20 to 26 s each on 4 vCPUs (AMD EPYC).", "HSE06 single point with unfolded bands (80 atoms, 1 k-point, bands at 1 k-point): 28 min on 32 vCPUs (AMD EPYC).", "Together these used 17 vCPU-hours.", "Of these, the runs added for a random alloy's supercell (methods run: r²SCAN+rVV10, a learned potential, HSE06, r²SCAN+rVV10+SOC) used 17 vCPU-hours.", "A calculation may also rest on runs that weren't added for it.", "Its runs, timed or not, include those on its pure end members."]}}